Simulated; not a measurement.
{"formula": "Fe4Ni15As", "space_group": "P4/mmm", "property": "magnetic ground state among collinear orders", "method": {"name": "r²SCAN", "program": "dft", "known_error": "On metals of V to Ni other than oxides and halides in our tests, it told rightly whether a magnet has a net moment or is an antiferromagnet in 82 of 96, made strong magnets' net moments 14% too large on average, and gave moments to 13 of 22 that have no magnetic order. Its competing phases and elements may have used any of our builds. Put on one zero, their energies agreed within 0.13 meV per atom in nine of ten, but about one magnetic run in fifty ended in another state."}, "notes": ["The moments are spins alone, and a site's is that within a sphere whose radius is about 0.4 of its atom's shortest bond.", "A label such as Fe1 counts that element's sites, in the structure's order.", "Moments that are too large can reverse the polarisation's sign, as they do in iron.", "r²SCAN puts the magnetic metals Cr, Fe and Co too low in energy beside many of their compounds, so one that has been made can seem unstable, most of all where that element is among its competing phases.", "In our tests r²SCAN made most magnetic metals' net moments too large, a few by over half. A weak moment can be several times too large, and even a large one may not be real."], "caution": "Some of these results are doubtful; see the notes after them.", "structure": {"cell": {"a": 3.522, "c": 17.649}, "sites": [["Fe", "2g", 0, 0, 0.2027], ["Fe", "2g", 0, 0, 0.4007], ["Ni", "1c", 0.5, 0.5, 0], ["Ni", "2e", 0, 0.5, 0.5], ["Ni", "2h", 0.5, 0.5, 0.2015], ["Ni", "2h", 0.5, 0.5, 0.4006], ["Ni", "4i", 0, 0.5, 0.1032], ["Ni", "4i", 0, 0.5, 0.3014], ["As", "1a", 0, 0, 0]], "relaxed_in": "r²SCAN", "starting_structure": "a calculated one from the Alexandria database"}, "values": {"magnetic_order": "ferromagnetic", "kind_of_order_is_decided_in_this_method": false, "net_moment_μB_per_formula_unit": 22.64, "magnetisation_T": 1.21, "site_moments_μB": {"Fe1": 3.22, "Fe2": 3.2, "Ni1": 0.38, "Ni2": 0.81, "Ni3": 0.81, "Ni4": 0.8, "Ni5": 0.64, "Ni6": 0.81, "As": 0.06}, "spin_polarisation_at_fermi_level_percent": -54, "list_of_orders": [{"order": "parallel spins", "energy_meV_per_magnetic_atom": 0}, {"order": "spins opposed in none of the Fe1–Fe2 pairs at 3.50 Å, none of the Fe2–Fe2 pairs at 3.52 Å and all of the Fe1–Fe1 pairs at 7.17 Å", "energy_meV_per_magnetic_atom": 0.4}, {"order": "spins opposed in none of the Fe1–Fe2 pairs at 3.50 Å, 1/5 of the Fe2–Fe2 pairs at 3.52 Å and none of the Fe1–Fe1 pairs at 7.17 Å", "energy_meV_per_magnetic_atom": 24}, {"order": "spins opposed in all of the Fe1–Fe2 pairs at 3.50 Å, none of the Fe2–Fe2 pairs at 3.52 Å and all of the Fe1–Fe1 pairs at 7.17 Å", "energy_meV_per_magnetic_atom": 52}]}, "ground_state": {"method": "r²SCAN", "program": "dft", "energy_above_hull_meV_per_atom": 16}, "notes_on_the_results": {"notes": ["By their coarse meshes of k-points, the list's energies can be several meV off.", "The polarisation is averaged over about 0.1 eV, and is negative since it favours the minority spin.", "The magnetic order is undecided, since the lowest states are too close to rank with confidence. One of them has opposed spins and no net moment, and the values are for another.", "This is the lowest state found from 29 collinear starts. The list's distances and energies, per magnetic atom, are from rougher runs with fewer k-points, on the structure relaxed from parallel spins. With the two compared states relaxed and with the full k-points, the best other state lies 0.7 meV per magnetic atom higher. The list leaves out further states, from +25 up. The atoms that count as magnetic here are all of the Fe and 93% of the Ni."]}}